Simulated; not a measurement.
{"material": "amorphous Sb₃₁As₁₂Se₅₂Te₅", "family": "infrared chalcogenide glasses", "design": {"base": "Se", "second": "Te", "second_percent": 5, "third": "As", "third_percent": 12, "fourth": "Sb", "fourth_percent": 31}, "nominal_atomic_percent": {"As": 12.0, "Sb": 31.0, "Se": 52.0, "Te": 5.0}, "method": "A learned potential (a NEP) cooled 6 melts of about 100 atoms (starting temperature 1200 K) at 0.7 to 2.1 K/ps, under 0.3 GPa, and another, PET-MAD, annealed them. r²SCAN+rVV10 then relaxed each glass's atoms and volume at 0 K. The melts were cooled under a load, which was chosen to bring six trial glasses near their measured densities. So fast a quench leaves more disorder than a real glass has, and the composition may really crystallise or unmix. VASP then calculated the cells in r²SCAN+rVV10 at one k-point, without spin. A learned potential proposes how the ions follow a strain or a field, and directions in which it slides are pinned. That can leave one cell's modulus a fifth too high. The moduli are Voigt's averages, an upper bound. Neighbours are counted within 0.4 Å of the sum of their covalent radii but not across four-membered rings, and their means are over the atoms. The mean bond length averages each kind of bond's median. The formation energy is from the elements' crystals and molecules, with no correction. The electrons' responses are plain r²SCAN's. The spectrum is of independent electrons on a finer mesh, with the empty bands raised by HSE06's shift. Tauc's line is fitted where α is 100,000 to 400,000 per cm. The index is at 1550 nm, from that spectrum alone. The index leaves out the defects' absorption, below the Tauc gap or under 0.25 eV in r²SCAN. A nearly gapless cell's index can be a fifth from the others'.", "check_against_measurements": {"summary": "Against measurements on chalcogenide films and glasses, this method's mean error, and its root-mean-square error in a change, were: density 3% low and 4% (32 cases, and 1 with no value); Young's modulus 14% low and 20% (32 cases); index 7% high and 11% (18 cases); dielectric constant κ 4% high and 24% (8 cases, and 2 with no value); Tauc gap 22% low and 29% (27 cases). Over amorphous materials of all sorts, they were 1% high and 2% for 50 bond lengths, and 1% high and 13% for 53 coordination numbers. Between like materials the Tauc gap did no better than predicting no change. There were too few cases to judge dielectric constant κ. No formation energy or thermal conductivity was compared.", "properties": {"density": {"bar": "met", "least_change_taken_as_resolved": "10%"}, "Young's modulus": {"bar": "missed, with an error in a change of 20%, against a bar of 13% and 44% for predicting no change", "least_change_taken_as_resolved": "22%"}, "refractive index": {"bar": "missed, with an error in a change of 11%, against a bar of 3.5% and 22% for predicting no change", "least_change_taken_as_resolved": "13%"}, "mean bond length": {"bar": "missed, with an error in a change of 2.7% among films, against a bar of 2% and 22% for predicting no change", "least_change_taken_as_resolved": "4%"}, "mean coordination number": {"bar": "missed, with an error in a change of 13% (15% among films), against a bar of 10% and 69% for predicting no change", "least_change_taken_as_resolved": "17%"}}, "failed": {"Tauc gap, between like materials": "an error in a change of 29%, against a bar of 9% and 24% for predicting no change"}}, "remarks": ["Tauc's line is fitted to the cells' mean r²SCAN spectrum of independent electrons, raised by that much, where α is 100,000 to 400,000 cm⁻¹."], "density_g_per_cm3": {"mean": 5.109, "standard_error": 0.015, "cells": 6}, "youngs_modulus_gpa": {"mean": 17.55, "standard_error": 1.011, "cells": 6}, "refractive_index": {"mean": 3.303, "standard_error": 0.025, "cells": 4}, "static_dielectric_constant": {"mean": 25.903, "standard_error": 2.383, "cells": 4}, "tauc_gap_ev": {"mean": 1.325, "standard_error": 0.012, "cells": 4}, "mean_coordination": {"mean": 2.523, "standard_error": 0.009, "cells": 6}, "mean_bond_length_angstrom": {"mean": 2.615, "standard_error": 0.002, "cells": 6}, "formation_energy_ev_per_atom": {"mean": -0.128, "standard_error": 0.003, "cells": 6}, "neighbours": {"As": {"As": {"number": 0.583, "median_distance_angstrom": 2.513}, "Sb": {"number": 0.347, "median_distance_angstrom": 2.718}, "Se": {"number": 1.903, "median_distance_angstrom": 2.425}, "Te": {"number": 0.194, "median_distance_angstrom": 2.648}}, "Sb": {"As": {"number": 0.134, "median_distance_angstrom": 2.718}, "Sb": {"number": 0.032, "median_distance_angstrom": 3.099}, "Se": {"number": 2.72, "median_distance_angstrom": 2.635}, "Te": {"number": 0.269, "median_distance_angstrom": 2.896}}, "Se": {"As": {"number": 0.439, "median_distance_angstrom": 2.425}, "Sb": {"number": 1.622, "median_distance_angstrom": 2.635}}, "Te": {"As": {"number": 0.467, "median_distance_angstrom": 2.648}, "Sb": {"number": 1.667, "median_distance_angstrom": 2.896}, "Se": {"number": 0.033, "median_distance_angstrom": 2.551}}}, "spectrum": {"note": "Near and below the gap it includes the defect states that so fast a quench leaves.", "photon_energy_ev": [0.3, 0.8, 1.3, 1.8, 2.3, 2.8, 3.3, 3.8, 4.3], "epsilon_2": [0.0, 0.0, 0.22, 3.173, 8.31, 12.287, 13.891, 13.768, 12.7]}, "notes_on_the_results": {"remarks": ["1 of the 6 melts showed Bragg peaks at first, and ended amorphous only when cooled again, faster.", "HSE06's highest filled and lowest empty levels at Γ, which may be a defect's, lie 1.35, 1.42, 1.25, 1.49 eV apart in the cells. It puts the six levels on each side of the gap 0.39 eV further apart, on average, than r²SCAN does.", "The cells' own indices are 3.372, 3.298, 3.289, 3.253, and those cells' mean density is 5.101 g/cm³."]}, "run_times": ["melt and quench on a learned NEP in LAMMPS, and an anneal on PET-MAD-S 1.6, 6 runs (98 to 102 atoms): 1,132 to 1,715 s each on 4 vCPUs (AMD EPYC).", "r²SCAN+rVV10 relaxation in VASP, 6 runs (98 to 102 atoms): 338 to 1,328 s each on 16 vCPUs (AMD EPYC).", "r²SCAN response to a field in VASP, 4 runs (98 to 102 atoms): 1,167 to 1,366 s each on 16 vCPUs (AMD EPYC, Intel Xeon).", "r²SCAN+rVV10 force constants in VASP, 4 runs (98 to 102 atoms): 364 to 482 s each on 16 vCPUs (AMD EPYC, Intel Xeon).", "r²SCAN+rVV10 elastic constants in VASP, 6 runs (98 to 102 atoms): 651 to 1,120 s each on 16 vCPUs (AMD EPYC, Intel Xeon).", "HSE06 levels in VASP, 4 runs (98 to 102 atoms): 163 to 256 s each on 16 vCPUs (AMD EPYC, Intel Xeon).", "r²SCAN optical spectrum in VASP, 4 runs (98 to 102 atoms): 369 to 708 s each on 16 vCPUs (AMD EPYC, Intel Xeon)."]}